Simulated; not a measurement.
{"material": "amorphous Zn₄₀Si₃₃B₂₇ oxide", "family": "silicate glasses and oxynitrides", "design": {"base": "Zn", "second": "B", "second_percent": 27, "third": "Si", "third_percent": 33, "fourth": null, "fourth_percent": 0, "nitrogen": 0}, "nominal_atomic_percent": {"B": 10.95, "O": 59.43, "Si": 13.39, "Zn": 16.23}, "method": "One cell of this glass, which learned potentials quenched from the melt and DFT then relaxed. One cell's values scatter about the glass's. Springs kept the hot anions from pairing. So fast a quench leaves more disorder than a real glass has, and the composition may really crystallise or unmix. VASP then calculated the cells in r²SCAN+rVV10 at one k-point, without spin. A cell counts as relaxed if no force is over 0.15 eV/Å. A learned potential proposes how the ions follow a strain or a field, and directions in which it slides are pinned. That can leave one cell's modulus a fifth too high. The moduli are Voigt's averages, an upper bound. Neighbours are counted within 1.32 times the cation's usual distance to its three nearest anions, and their means are over the cations. The mean bond length averages each kind of bond's median. The formation energy is from the elements' crystals and molecules, whose runs had their own cutoff and k-meshes, with no correction. The electrons' responses are plain r²SCAN's. The spectrum is of independent electrons on a finer mesh, with the empty bands raised by HSE06's shift. Tauc's line is fitted where α is 30,000 to 200,000 per cm, and no gap is given where it ends well below the cells' lowest transitions. The index is at 633 nm, from ε∞ in a finite field, with that spectrum's dispersion.", "check_against_measurements": {"summary": "Against measurements on dense films and bulk glasses of oxides and oxynitrides, this method's mean error, and its root-mean-square error in a change, were: density 1% low and 5% (45 cases); Young's modulus 18% low and 21% (29 cases); index 1% high and 3% (34 cases); dielectric constant κ 3% low and 37% (76 cases); Tauc gap 13% low and 23% (31 cases, and 1 with no value). Over amorphous materials of all sorts, they were 1% high and 2% for 50 bond lengths, and 1% high and 13% for 53 coordination numbers. No formation energy or thermal conductivity was compared.", "properties": {"density": {"bar": "met", "least_change_taken_as_resolved": "12%"}, "Young's modulus": {"bar": "missed, with an error in a change of 21% (23% among films), against a bar of 11% and 64% for predicting no change", "least_change_taken_as_resolved": "26%"}, "refractive index": {"bar": "missed, with an error in a change of 4.1% among films, against a bar of 3.5% and 19% for predicting no change", "least_change_taken_as_resolved": "7%"}, "dielectric constant κ": {"bar": "missed, with an error in a change of 37% (45% among films), against a bar of 15% and 90% for predicting no change", "least_change_taken_as_resolved": "57%"}, "Tauc gap": {"bar": "missed, with an error in a change of 23%, against a bar of 9% and 39% for predicting no change", "least_change_taken_as_resolved": "26%"}, "mean bond length": {"bar": "missed, with an error in a change of 2.7% among films, against a bar of 2% and 22% for predicting no change", "least_change_taken_as_resolved": "4%"}, "mean coordination number": {"bar": "missed, with an error in a change of 13% (15% among films), against a bar of 10% and 69% for predicting no change", "least_change_taken_as_resolved": "17%"}}}, "atoms_in_the_cell": {"B": 10, "O": 57, "Si": 13, "Zn": 16}, "density_g_per_cm3": 3.271, "youngs_modulus_gpa": 68.104, "mean_coordination": 3.846, "mean_bond_length_angstrom": 1.737, "formation_energy_ev_per_atom": -2.367, "bulk_modulus_gpa": 49.889, "shear_modulus_gpa": 26.76, "failures": [], "structure_from_the_learned_potential": {"cubic_cell_side_angstrom": 10.747, "positions_angstrom": {"B": [[2.227, 2.911, 3.465], [10.424, 9.164, 7.425], [5.375, 2.41, 0.106], [10.204, 1.277, 9.136], [6.606, 6.776, 2.713], [5.959, 0.001, 6.162], [1.186, 1.414, 10.651], [4.158, 6.47, 6.556], [6.514, 4.59, 7.279], [3.263, 10.032, 2.879]], "O": [[9.74, 6.329, 2.7], [0.105, 2.377, 8.574], [7.757, 7.636, 7.072], [6.344, 9.462, 8.802], [0.772, 8.348, 7.133], [9.604, 6.692, 0.129], [1.618, 6.416, 5.068], [7.529, 9.043, 0.274], [3.208, 9.965, 8.329], [9.31, 6.627, 5.33], [7.423, 6.85, 3.826], [0.656, 2.327, 0.84], [2.172, 4.002, 4.278], [2.457, 1.584, 7.357], [8.474, 2.251, 5.123], [3.361, 8.713, 3.314], [3.528, 6.056, 3.228], [0.191, 1.917, 6.038], [3.245, 5.188, 10.188], [7.943, 4.402, 3.622], [0.471, 9.405, 4.062], [2.461, 1.37, 10.412], [4.215, 0.212, 3.19], [6.864, 5.912, 1.695], [10.411, 0.214, 2.161], [0.297, 8.376, 1.626], [2.392, 10.179, 5.764], [6.142, 9.794, 5.296], [9.801, 8.886, 8.62], [3.291, 6.614, 7.614], [9.494, 2.602, 2.666], [0.176, 0.596, 10.071], [1.599, 7.17, 9.711], [5.83, 2.487, 3.457], [1.491, 4.047, 7.187], [4.762, 9.592, 0.267], [7.641, 5.028, 6.586], [5.937, 7.24, 10.115], [1.161, 2.041, 3.42], [10.027, 10.132, 6.56], [10.064, 4.491, 4.569], [3.339, 2.68, 2.729], [5.14, 1.875, 9.637], [1.165, 5.919, 1.18], [5.845, 3.686, 0.393], [5.13, 1.558, 1.156], [4.702, 0.538, 6.619], [2.127, 10.324, 2.174], [5.148, 7.355, 6.384], [6.937, 0.865, 6.664], [5.553, 7.635, 2.672], [9.903, 5.925, 7.702], [3.415, 7.286, 0.998], [8.955, 0.933, 8.716], [3.969, 5.39, 5.696], [6.011, 5.305, 8.31], [5.951, 3.424, 6.825]], "Si": [[9.112, 3.266, 4.088], [2.822, 5.458, 4.552], [10.576, 6.828, 1.427], [6.029, 8.943, 10.335], [1.074, 2.456, 7.27], [8.624, 6.327, 6.795], [2.364, 6.376, 0.16], [4.623, 1.698, 2.674], [3.955, 7.441, 2.509], [0.629, 9.698, 2.493], [3.147, 0.137, 6.993], [8.885, 5.816, 3.965], [0.069, 1.783, 2.216]], "Zn": [[10.439, 7.13, 9.143], [2.588, 4.981, 8.391], [0.347, 5.296, 6.121], [6.583, 3.961, 2.19], [2.396, 8.255, 8.291], [5.271, 5.3, 10.114], [6.561, 2.515, 5.248], [0.62, 0.207, 5.287], [5.803, 1.842, 7.938], [3.814, 0.162, 10.071], [6.699, 8.03, 5.336], [7.752, 7.087, 0.344], [8.946, 1.021, 6.672], [1.511, 8.345, 5.311], [6.112, 7.517, 8.101], [8.274, 9.897, 9.246]]}}, "structure_relaxed_by_dft": {"cubic_cell_side_angstrom": 10.727, "positions_angstrom": {"B": [[2.224, 2.91, 3.438], [10.4, 9.142, 7.428], [5.377, 2.399, 0.111], [10.193, 1.276, 9.11], [6.596, 6.772, 2.708], [5.944, 10.716, 6.14], [1.193, 1.422, 10.623], [4.162, 6.449, 6.55], [6.499, 4.588, 7.261], [3.248, 10.012, 2.883]], "O": [[9.716, 6.318, 2.69], [0.109, 2.38, 8.543], [7.751, 7.637, 7.065], [6.31, 9.468, 8.796], [0.766, 8.316, 7.134], [9.581, 6.657, 0.115], [1.634, 6.405, 5.059], [7.505, 9.037, 0.287], [3.2, 9.951, 8.321], [9.307, 6.625, 5.32], [7.41, 6.835, 3.829], [0.614, 2.333, 0.813], [2.181, 3.987, 4.269], [2.453, 1.581, 7.332], [8.455, 2.242, 5.121], [3.345, 8.691, 3.322], [3.552, 6.034, 3.227], [0.198, 1.924, 6.0], [3.242, 5.158, 10.181], [7.923, 4.394, 3.623], [0.457, 9.383, 4.049], [2.479, 1.399, 10.424], [4.19, 0.22, 3.202], [6.854, 5.906, 1.69], [10.378, 0.211, 2.142], [0.289, 8.355, 1.602], [2.389, 10.148, 5.746], [6.118, 9.771, 5.261], [9.772, 8.869, 8.623], [3.295, 6.599, 7.609], [9.462, 2.595, 2.66], [0.208, 0.586, 10.025], [1.604, 7.142, 9.696], [5.809, 2.492, 3.467], [1.498, 4.05, 7.162], [4.727, 9.572, 0.292], [7.62, 5.031, 6.557], [5.91, 7.234, 10.099], [1.152, 2.045, 3.389], [10.017, 10.121, 6.563], [10.047, 4.486, 4.559], [3.334, 2.682, 2.696], [5.142, 1.857, 9.622], [1.164, 5.892, 1.189], [5.841, 3.68, 0.395], [5.143, 1.546, 1.164], [4.69, 0.542, 6.595], [2.116, 10.293, 2.165], [5.145, 7.345, 6.365], [6.928, 0.841, 6.658], [5.548, 7.637, 2.665], [9.884, 5.895, 7.689], [3.408, 7.27, 1.002], [8.931, 0.947, 8.715], [3.976, 5.36, 5.698], [6.001, 5.312, 8.293], [5.942, 3.41, 6.827]], "Si": [[9.092, 3.258, 4.084], [2.835, 5.438, 4.548], [10.551, 6.804, 1.415], [5.999, 8.936, 10.33], [1.078, 2.462, 7.239], [8.612, 6.321, 6.782], [2.364, 6.347, 0.171], [4.614, 1.695, 2.672], [3.951, 7.429, 2.511], [0.615, 9.674, 2.475], [3.144, 0.135, 6.976], [8.871, 5.809, 3.961], [0.053, 1.781, 2.197]], "Zn": [[10.429, 7.108, 9.12], [2.572, 4.98, 8.383], [0.349, 5.289, 6.102], [6.562, 3.961, 2.195], [2.403, 8.236, 8.279], [5.262, 5.289, 10.095], [6.54, 2.51, 5.243], [0.616, 0.198, 5.28], [5.813, 1.821, 7.935], [3.806, 0.172, 10.059], [6.695, 8.019, 5.318], [7.743, 7.083, 0.335], [8.922, 1.017, 6.662], [1.506, 8.326, 5.301], [6.096, 7.52, 8.084], [8.251, 9.892, 9.24]]}}, "run_times": ["melt and quench on the learned potential PET-MAD-S 1.6 (with VASP's single points, to correct its pressure), 6 runs (96 to 101 atoms): 2,962 to 5,077 s each on 16 vCPUs (AMD EPYC).", "r²SCAN+rVV10 relaxation in VASP, 6 runs (96 to 101 atoms): 396 to 2,403 s each on 16 vCPUs (AMD EPYC, Intel Xeon).", "r²SCAN response to a field in VASP, 4 runs (96 to 101 atoms): 776 to 1,784 s each on 16 vCPUs (AMD EPYC, Intel Xeon).", "r²SCAN response to a field in VASP (again, by damped steps, as the Born charges had missed their sum rule) (96 atoms): 1,063 s on 16 vCPUs (Intel Xeon).", "r²SCAN+rVV10 force constants in VASP, 4 runs (96 to 101 atoms): 983 to 1,750 s each on 16 vCPUs (AMD EPYC, Intel Xeon).", "r²SCAN+rVV10 elastic constants in VASP, 6 runs (96 to 101 atoms): 1,711 to 4,990 s each on 16 vCPUs (AMD EPYC, Intel Xeon).", "HSE06 levels in VASP, 4 runs (96 to 101 atoms): 137 to 244 s each on 16 vCPUs (AMD EPYC, Intel Xeon).", "r²SCAN optical spectrum in VASP, 4 runs (96 to 101 atoms): 784 to 1,802 s each on 16 vCPUs (AMD EPYC, Intel Xeon)."]}